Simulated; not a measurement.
{"material": "amorphous Y₀.₇Si₀.₃O₁N₀.₄₃ on InGaAs₂", "family": "amorphous insulators on silicon, germanium and other cubic channels", "design": {"channel": "InGaAs2", "host": "Y", "guest": "Si", "share": 0.3, "nitrogen": 0.3}, "what": "one periodic stack of amorphous Y₀.₇Si₀.₃O₁N₀.₄₃ and InGaAs₂(001), with two interfaces", "formula": "Ga24In24Y42As40N28O69Si18", "method": "A stack is periodic, with two abrupt interfaces on InGaAs₂(001), and has no native oxide, interlayer, hydrogen or fixed charge. Both of the channel's faces end in Ga and In. The insulator has just enough extra anions to take the electrons of the faces' cut bonds. The channel is an unstrained, ordered cell of eight atoms, and not a random alloy. The insulator was melted and quenched between the faces by the learned potential PET-MAD, with every mass set to 25 u, under restraints that keep the channel whole, its back bonds free of anions, the anions apart and the film unpolarised. Then r²SCAN relaxed it for up to about eight steps at one k-point, with the channel's inner planes held, and lined up the two sides by the potentials at their atoms. The insulator's edges are medians over 6 cells of the glass alone, which PET-MAD quenched and r²SCAN relaxed. They are from PBE0 with 1/ε∞ of exact exchange, in one snapshot of PET-MAD's zero-point and 300 K vibrations. The channel's edges are HSE06's at r²SCAN's lattice, with the valence edge raised as spin–orbit coupling raises r²SCAN's. The code is our DFT code, but for the channel's lattice and spin–orbit shift and the glass's ε∞, which are VASP's.", "check_against_measurements": {"summary": "This method failed its check, against internal photoemission from one group on 12 channels and photoemission from seven groups on silicon. Between channels, a change in the insulator's conduction edge over the channel's valence edge was 0.68 eV off (root mean square), where 0.5 was allowed and predicting no change gives 0.70. A change of insulator was 0.69 eV off for electrons, against 0.64, and 0.87 for holes, against 0.92. Without silica, both were about twice as far off as predicting no change. Against internal photoemission, the conduction edges of insulators other than silica lay 0.5 eV too low on silicon, on average, and 0.5 eV too high on germanium. Barriers for holes were 0.7 eV too high on average, and Al₂O₃'s and HfO₂'s on silicon 0.9 to 2.3 eV too high. Nine of the alloy channels weren't compared, SiGe among them. The channel's gap, which the barrier for electrons subtracts, is unchecked, as are the density, the permittivity and the bonds.", "properties": {}}, "caveats": ["The potential feels no long-range field, and it sets where the ions near the interface end up, and so the interface's dipole. Melting eight pairs again in r²SCAN moved their mean barriers by up to 0.7 eV, and the standard errors leave that out.", "A stack has a gap if r²SCAN gives it over 0.3 eV at its one k-point. The others are averaged in, and the mean is unsound if they are the majority.", "By our own rule, a cell is partly crystallised if its cations' strongest Bragg peak is over half a perfect crystal's. Glassy ones have 0.15 to 0.4 of it, and some lie between.", "The hybrid's gaps of these glasses can miss those of real films by about 2 eV either way. Silica's is 9.9 eV against a measured 8.9 (Afanas'ev and Stesmans, 2000)."], "this_stack": {"electron_barrier_ev": 2.776, "hole_barrier_ev": 1.291, "r2scan_gap_at_one_k_point_ev": 1.294}, "mean_of_all_stacks": {"electron_barrier_ev": 2.56, "hole_barrier_ev": 1.503, "percent_with_a_gap": 90.0}, "partly_crystallised": false, "strongest_bragg_peak_of_the_cations": 0.242, "mean_atom_of_the_channel_faces": {"bonds_to_insulator_anions": 2.0, "bonds_to_insulator_cations": 0.125, "bonds_along_the_face": 0.0, "share_with_under_four_bonds": 0.062}, "largest_force_left_ev_angstrom": 0.075, "quench_ps": 13.8, "structure_from_learned_potential": {"lattice_angstrom": [[11.782, 0.0, 0.0], [0.0, 11.782, 0.0], [0.0, 0.0, 33.05]], "sites_fractional": [["Ga", 0.0294, 0.0503, 0.4469], ["In", 0.2594, 0.2683, 0.4481], ["Ga", 0.9656, 0.4472, 0.4534], ["In", 0.2818, 0.7938, 0.4301], ["Ga", 0.525, 0.0199, 0.44], ["In", 0.7292, 0.2342, 0.4391], ["Ga", 0.4614, 0.4893, 0.4592], ["In", 0.77, 0.7717, 0.4506], ["As", 0.106, 0.371, 0.4035], ["As", 0.3874, 0.1354, 0.4014], ["As", 0.1083, 0.8935, 0.4013], ["As", 0.3939, 0.6241, 0.4038], ["As", 0.5976, 0.383, 0.4047], ["As", 0.8919, 0.135, 0.3996], ["As", 0.6305, 0.8756, 0.401], ["As", 0.8876, 0.6201, 0.4093], ["Ga", 0.0026, 0.2548, 0.3545], ["In", 0.2547, 0.0083, 0.356], ["Ga", 0.9976, 0.7481, 0.3585], ["In", 0.2478, 0.5014, 0.359], ["Ga", 0.501, 0.2558, 0.3564], ["In", 0.7589, 0.004, 0.3555], ["Ga", 0.5066, 0.7498, 0.3568], ["In", 0.7467, 0.501, 0.3604], ["As", 0.1151, 0.125, 0.3119], ["As", 0.385, 0.375, 0.3119], ["As", 0.1151, 0.625, 0.3119], ["As", 0.385, 0.875, 0.3119], ["As", 0.6151, 0.125, 0.3119], ["As", 0.885, 0.375, 0.3119], ["As", 0.6151, 0.625, 0.3119], ["As", 0.885, 0.875, 0.3119], ["Ga", 0.0, 0.0, 0.2674], ["In", 0.25, 0.25, 0.2674], ["Ga", 0.0, 0.5, 0.2674], ["In", 0.25, 0.75, 0.2674], ["Ga", 0.5, 0.0, 0.2674], ["In", 0.75, 0.25, 0.2674], ["Ga", 0.5, 0.5, 0.2674], ["In", 0.75, 0.75, 0.2674], ["As", 0.1151, 0.375, 0.2228], ["As", 0.385, 0.125, 0.2228], ["As", 0.1151, 0.875, 0.2228], ["As", 0.385, 0.625, 0.2228], ["As", 0.6151, 0.375, 0.2228], ["As", 0.885, 0.125, 0.2228], ["As", 0.6151, 0.875, 0.2228], ["As", 0.885, 0.625, 0.2228], ["Ga", 0.0, 0.25, 0.1782], ["In", 0.25, 0.0, 0.1782], ["Ga", 0.0, 0.75, 0.1782], ["In", 0.25, 0.5, 0.1782], ["Ga", 0.5, 0.25, 0.1782], ["In", 0.75, 0.0, 0.1782], ["Ga", 0.5, 0.75, 0.1782], ["In", 0.75, 0.5, 0.1782], ["As", 0.1151, 0.125, 0.1337], ["As", 0.385, 0.375, 0.1337], ["As", 0.1151, 0.625, 0.1337], ["As", 0.385, 0.875, 0.1337], ["As", 0.6151, 0.125, 0.1337], ["As", 0.885, 0.375, 0.1337], ["As", 0.6151, 0.625, 0.1337], ["As", 0.885, 0.875, 0.1337], ["Ga", 0.0058, 0.995, 0.0919], ["In", 0.2503, 0.2522, 0.0893], ["Ga", 0.9927, 0.5104, 0.0881], ["In", 0.262, 0.74, 0.087], ["Ga", 0.5078, 0.9953, 0.0902], ["In", 0.7481, 0.2512, 0.0877], ["Ga", 0.5033, 0.4993, 0.0873], ["In", 0.7568, 0.7412, 0.088], ["As", 0.1149, 0.3884, 0.0467], ["As", 0.4007, 0.1294, 0.0469], ["As", 0.1306, 0.8848, 0.0469], ["As", 0.4029, 0.6245, 0.0399], ["As", 0.6211, 0.3785, 0.04], ["As", 0.8887, 0.1123, 0.0479], ["As", 0.6127, 0.8583, 0.0411], ["As", 0.8867, 0.632, 0.0353], ["Ga", 0.0228, 0.2325, 0.0125], ["In", 0.2445, 0.031, 0.0031], ["Ga", 0.0203, 0.7803, 0.9977], ["In", 0.278, 0.4761, 0.0016], ["Ga", 0.4809, 0.2734, 0.9964], ["In", 0.7896, 0.9495, 0.0052], ["Ga", 0.5151, 0.7077, 0.9706], ["In", 0.7332, 0.5104, 0.9884], ["O", 0.0905, 0.8396, 0.8255], ["N", 0.6213, 0.112, 0.4728], ["Y", 0.2068, 0.4893, 0.5363], ["O", 0.7888, 0.9819, 0.7892], ["N", 0.3696, 0.3495, 0.9678], ["Y", 0.6413, 0.2114, 0.9004], ["Y", 0.6859, 0.9595, 0.6451], ["Si", 0.2307, 0.6607, 0.9368], ["O", 0.1112, 0.3924, 0.6938], ["O", 0.8607, 0.1617, 0.8193], ["Y", 0.8814, 0.1525, 0.747], ["Y", 0.5185, 0.4287, 0.8233], ["Y", 0.2144, 0.3932, 0.7505], ["Si", 0.6271, 0.1271, 0.5233], ["Si", 0.1585, 0.795, 0.5295], ["O", 0.0364, 0.8139, 0.5043], ["O", 0.4701, 0.5852, 0.8632], ["Y", 0.4773, 0.9925, 0.8071], ["N", 0.635, 0.8538, 0.696], ["N", 0.4353, 0.115, 0.6162], ["Si", 0.3144, 0.2758, 0.8419], ["O", 0.7373, 0.1454, 0.6406], ["Y", 0.6744, 0.8995, 0.8906], ["O", 0.2063, 0.292, 0.8103], ["Y", 0.2794, 0.4273, 0.6533], ["O", 0.8228, 0.6716, 0.784], ["Y", 0.5086, 0.2168, 0.7456], ["Si", 0.0545, 0.9457, 0.5923], ["N", 0.478, 0.7692, 0.5274], ["O", 0.6797, 0.5307, 0.8217], ["Si", 0.2141, 0.8631, 0.8011], ["O", 0.0186, 0.2742, 0.7614], ["O", 0.8694, 0.5466, 0.6756], ["N", 0.1483, 0.6627, 0.5448], ["Y", 0.5374, 0.7181, 0.6527], ["O", 0.0243, 0.8773, 0.6337], ["Y", 0.3863, 0.9345, 0.5963], ["Y", 0.7, 0.5572, 0.892], ["Y", 0.3607, 0.8601, 0.9061], ["O", 0.9417, 0.9345, 0.5619], ["O", 0.9271, 0.2817, 0.6301], ["Y", 0.1579, 0.6785, 0.6129], ["N", 0.2602, 0.2451, 0.6435], ["Y", 0.9453, 0.4343, 0.7254], ["O", 0.8314, 0.3709, 0.469], ["O", 0.185, 0.499, 0.6044], ["Y", 0.2052, 0.0887, 0.5367], ["Y", 0.191, 0.2879, 0.9333], ["Si", 0.8452, 0.2088, 0.66], ["O", 0.6894, 0.7306, 0.8686], ["Y", 0.0724, 0.9107, 0.7032], ["O", 0.3816, 0.549, 0.552], ["Si", 0.9219, 0.8929, 0.515], ["N", 0.2232, 0.515, 0.9384], ["Y", 0.6701, 0.422, 0.6947], ["N", 0.0251, 0.364, 0.8997], ["O", 0.4299, 0.3499, 0.6066], ["O", 0.3441, 0.406, 0.8586], ["O", 0.2892, 0.9381, 0.6552], ["N", 0.619, 0.259, 0.5425], ["O", 0.3592, 0.7076, 0.952], ["O", 0.5325, 0.4068, 0.7538], ["Si", 0.3477, 0.2271, 0.6035], ["O", 0.8234, 0.292, 0.7003], ["O", 0.3103, 0.765, 0.8081], ["N", 0.8125, 0.7961, 0.512], ["O", 0.0369, 0.4944, 0.4999], ["O", 0.7625, 0.8111, 0.6174], ["O", 0.5547, 0.5721, 0.7007], ["O", 0.72, 0.015, 0.9457], ["Y", 0.2865, 0.5969, 0.8398], ["Si", 0.3057, 0.8056, 0.6697], ["O", 0.1606, 0.0821, 0.7012], ["Y", 0.6574, 0.8187, 0.5594], ["Y", 0.0175, 0.5457, 0.9244], ["N", 0.5948, 0.5816, 0.9509], ["O", 0.0926, 0.1082, 0.8361], ["Y", 0.7525, 0.8265, 0.7503], ["O", 0.4341, 0.2442, 0.817], ["Si", 0.7327, 0.0992, 0.8122], ["O", 0.9326, 0.8972, 0.9707], ["O", 0.3159, 0.228, 0.7376], ["O", 0.901, 0.9412, 0.8829], ["N", 0.103, 0.715, 0.9555], ["O", 0.9242, 0.9978, 0.484], ["O", 0.9026, 0.8292, 0.7097], ["Y", 0.955, 0.636, 0.5349], ["O", 0.824, 0.2351, 0.903], ["Y", 0.5297, 0.0065, 0.9761], ["O", 0.4937, 0.875, 0.8591], ["N", 0.1825, 0.7383, 0.6812], ["O", 0.5801, 0.6467, 0.5803], ["O", 0.558, 0.2727, 0.6857], ["N", 0.4723, 0.0259, 0.7324], ["Si", 0.4947, 0.6255, 0.5411], ["N", 0.9139, 0.4703, 0.8073], ["N", 0.5575, 0.5296, 0.5051], ["N", 0.2745, 0.1903, 0.8804], ["O", 0.9328, 0.2557, 0.9667], ["Si", 0.9025, 0.3335, 0.926], ["N", 0.4124, 0.7912, 0.7046], ["O", 0.9225, 0.1093, 0.6813], ["O", 0.2772, 0.987, 0.8037], ["O", 0.0807, 0.1196, 0.9143], ["O", 0.682, 0.1711, 0.7738], ["Y", 0.9087, 0.0679, 0.9313], ["O", 0.0878, 0.0799, 0.5969], ["Y", 0.5472, 0.7179, 0.8233], ["O", 0.3563, 0.9818, 0.9576], ["O", 0.704, 0.4011, 0.63], ["N", 0.3391, 0.4004, 0.4812], ["Si", 0.4657, 0.5206, 0.7353], ["O", 0.1453, 0.1259, 0.4746], ["O", 0.173, 0.8449, 0.7547], ["Y", 0.268, 0.6789, 0.7417], ["Y", 0.8925, 0.7336, 0.6528], ["Si", 0.5144, 0.8844, 0.7264], ["Si", 0.7917, 0.5333, 0.7915], ["Y", 0.1757, 0.1251, 0.7684], ["Y", 0.9989, 0.3082, 0.8308], ["Y", 0.4425, 0.3605, 0.5379], ["O", 0.2623, 0.8144, 0.4958], ["Y", 0.8738, 0.462, 0.6163], ["Y", 0.0889, 0.1942, 0.6534], ["N", 0.3368, 0.5022, 0.7149], ["N", 0.164, 0.5613, 0.7866], ["Y", 0.437, 0.4759, 0.9209], ["Y", 0.0046, 0.6401, 0.8116], ["O", 0.5874, 0.3863, 0.886], ["N", 0.1721, 0.8937, 0.5668], ["O", 0.4218, 0.9037, 0.4586], ["N", 0.2938, 0.2422, 0.5552], ["O", 0.6464, 0.0162, 0.5501], ["O", 0.0123, 0.026, 0.7598], ["Y", 0.3438, 0.1019, 0.6823], ["O", 0.2041, 0.9576, 0.886], ["N", 0.5631, 0.846, 0.7746], ["O", 0.5447, 0.8461, 0.9413], ["N", 0.6449, 0.0716, 0.8509], ["O", 0.3714, 0.9827, 0.5306], ["Y", 0.9601, 0.984, 0.8216], ["O", 0.5541, 0.1814, 0.9572], ["O", 0.9709, 0.637, 0.6029], ["O", 0.448, 0.5883, 0.7796], ["O", 0.9792, 0.6598, 0.8764], ["Y", 0.0645, 0.8187, 0.8967], ["Si", 0.17, 0.09, 0.8779], ["Y", 0.7158, 0.4214, 0.5179], ["N", 0.231, 0.715, 0.8888], ["Y", 0.5907, 0.2511, 0.6196], ["O", 0.8326, 0.5062, 0.5538], ["O", 0.3555, 0.7457, 0.627], ["N", 0.8351, 0.4623, 0.9354], ["Si", 0.3952, 0.8659, 0.5054], ["O", 0.1545, 0.1784, 0.9882], ["O", 0.5506, 0.8767, 0.6134], ["O", 0.7655, 0.4755, 0.7482]]}, "structure_after_r2scan": {"lattice_angstrom": [[11.782, 0.0, 0.0], [0.0, 11.782, 0.0], [0.0, 0.0, 33.05]], "sites_fractional": [["Ga", 0.0249, 0.0437, 0.4471], ["In", 0.2573, 0.2603, 0.4497], ["Ga", 0.9619, 0.4401, 0.4521], ["In", 0.2789, 0.7913, 0.4303], ["Ga", 0.5236, 0.0139, 0.439], ["In", 0.7262, 0.2301, 0.438], ["Ga", 0.4594, 0.4857, 0.4585], ["In", 0.7607, 0.7596, 0.4513], ["As", 0.1058, 0.3644, 0.4034], ["As", 0.3858, 0.1317, 0.4014], ["As", 0.1058, 0.8893, 0.4009], ["As", 0.3915, 0.623, 0.4031], ["As", 0.5947, 0.3799, 0.404], ["As", 0.8907, 0.1333, 0.3992], ["As", 0.6279, 0.8693, 0.4005], ["As", 0.8861, 0.6163, 0.4085], ["Ga", 0.0012, 0.2526, 0.3543], ["In", 0.2522, 0.0058, 0.3564], ["Ga", 0.9958, 0.7456, 0.3584], ["In", 0.2452, 0.4987, 0.3596], ["Ga", 0.4985, 0.253, 0.3564], ["In", 0.7566, 0.0011, 0.3562], ["Ga", 0.5041, 0.7483, 0.3563], ["In", 0.7451, 0.4985, 0.3605], ["As", 0.1151, 0.125, 0.3119], ["As", 0.385, 0.375, 0.3119], ["As", 0.1151, 0.625, 0.3119], ["As", 0.385, 0.875, 0.3119], ["As", 0.6151, 0.125, 0.3119], ["As", 0.885, 0.375, 0.3119], ["As", 0.6151, 0.625, 0.3119], ["As", 0.885, 0.875, 0.3119], ["Ga", 0.0, 0.0, 0.2674], ["In", 0.25, 0.25, 0.2674], ["Ga", 0.0, 0.5, 0.2674], ["In", 0.25, 0.75, 0.2674], ["Ga", 0.5, 0.0, 0.2674], ["In", 0.75, 0.25, 0.2674], ["Ga", 0.5, 0.5, 0.2674], ["In", 0.75, 0.75, 0.2674], ["As", 0.1151, 0.375, 0.2228], ["As", 0.385, 0.125, 0.2228], ["As", 0.1151, 0.875, 0.2228], ["As", 0.385, 0.625, 0.2228], ["As", 0.6151, 0.375, 0.2228], ["As", 0.885, 0.125, 0.2228], ["As", 0.6151, 0.875, 0.2228], ["As", 0.885, 0.625, 0.2228], ["Ga", 0.0, 0.25, 0.1782], ["In", 0.25, 0.0, 0.1782], ["Ga", 0.0, 0.75, 0.1782], ["In", 0.25, 0.5, 0.1782], ["Ga", 0.5, 0.25, 0.1782], ["In", 0.75, 0.0, 0.1782], ["Ga", 0.5, 0.75, 0.1782], ["In", 0.75, 0.5, 0.1782], ["As", 0.1151, 0.125, 0.1337], ["As", 0.385, 0.375, 0.1337], ["As", 0.1151, 0.625, 0.1337], ["As", 0.385, 0.875, 0.1337], ["As", 0.6151, 0.125, 0.1337], ["As", 0.885, 0.375, 0.1337], ["As", 0.6151, 0.625, 0.1337], ["As", 0.885, 0.875, 0.1337], ["Ga", 0.004, 0.9948, 0.0913], ["In", 0.2485, 0.2524, 0.0895], ["Ga", 0.9905, 0.5107, 0.0878], ["In", 0.2598, 0.7424, 0.0865], ["Ga", 0.507, 0.9963, 0.0902], ["In", 0.7475, 0.2509, 0.0874], ["Ga", 0.5025, 0.499, 0.0863], ["In", 0.7555, 0.7419, 0.0879], ["As", 0.1082, 0.3829, 0.0475], ["As", 0.3925, 0.1249, 0.047], ["As", 0.1224, 0.8792, 0.0459], ["As", 0.3952, 0.6208, 0.0386], ["As", 0.6122, 0.37, 0.0396], ["As", 0.8817, 0.1076, 0.0476], ["As", 0.6039, 0.8569, 0.0439], ["As", 0.8788, 0.626, 0.035], ["Ga", 0.0151, 0.2277, 0.0122], ["In", 0.2347, 0.0265, 0.0025], ["Ga", 0.0091, 0.7718, 0.9972], ["In", 0.267, 0.4676, 0.0008], ["Ga", 0.4688, 0.2641, 0.9953], ["In", 0.7775, 0.9443, 0.0059], ["Ga", 0.4997, 0.6931, 0.97], ["In", 0.7198, 0.5006, 0.9873], ["O", 0.068, 0.8295, 0.8247], ["N", 0.6182, 0.1097, 0.4705], ["Y", 0.2027, 0.4773, 0.5329], ["O", 0.7691, 0.9738, 0.7891], ["N", 0.3601, 0.3438, 0.9668], ["Y", 0.6249, 0.2035, 0.8998], ["Y", 0.7216, 0.9291, 0.6536], ["Si", 0.2134, 0.645, 0.9348], ["O", 0.095, 0.3757, 0.692], ["O", 0.8411, 0.1529, 0.8194], ["Y", 0.8607, 0.1426, 0.7471], ["Y", 0.5002, 0.4189, 0.8221], ["Y", 0.1969, 0.3843, 0.7489], ["Si", 0.6193, 0.1215, 0.5214], ["Si", 0.1516, 0.7883, 0.5276], ["O", 0.0314, 0.8085, 0.502], ["O", 0.4523, 0.5749, 0.8618], ["Y", 0.4526, 0.9783, 0.8076], ["N", 0.6144, 0.8495, 0.6985], ["N", 0.4182, 0.1106, 0.6118], ["Si", 0.295, 0.2662, 0.8407], ["O", 0.7236, 0.1245, 0.6408], ["Y", 0.6567, 0.8881, 0.8911], ["O", 0.1877, 0.2816, 0.8089], ["Y", 0.2663, 0.4173, 0.6525], ["O", 0.8066, 0.6607, 0.7812], ["Y", 0.4856, 0.2035, 0.7466], ["Si", 0.0446, 0.9409, 0.5906], ["N", 0.4734, 0.7696, 0.5288], ["O", 0.6612, 0.5229, 0.8194], ["Si", 0.188, 0.853, 0.7984], ["O", 0.9997, 0.2621, 0.7605], ["O", 0.8714, 0.5347, 0.6744], ["N", 0.1457, 0.6532, 0.5399], ["Y", 0.53, 0.7155, 0.6547], ["O", 0.0046, 0.8846, 0.633], ["Y", 0.3988, 0.9282, 0.5956], ["Y", 0.6889, 0.545, 0.8904], ["Y", 0.3431, 0.8452, 0.9061], ["O", 0.9327, 0.9282, 0.5596], ["O", 0.9087, 0.2687, 0.6294], ["Y", 0.1656, 0.6693, 0.6074], ["N", 0.2447, 0.2379, 0.6403], ["Y", 0.9284, 0.4212, 0.7247], ["O", 0.8262, 0.3664, 0.4672], ["O", 0.1869, 0.4901, 0.6011], ["Y", 0.2011, 0.0837, 0.5376], ["Y", 0.1752, 0.2814, 0.932], ["Si", 0.8286, 0.1947, 0.6596], ["O", 0.6755, 0.7202, 0.8687], ["Y", 0.0469, 0.9146, 0.7013], ["O", 0.3782, 0.5464, 0.5497], ["Si", 0.9153, 0.8837, 0.5131], ["N", 0.2029, 0.5002, 0.9388], ["Y", 0.6443, 0.4021, 0.6947], ["N", 0.0086, 0.3546, 0.898], ["O", 0.4209, 0.3415, 0.6062], ["O", 0.3255, 0.3966, 0.8568], ["O", 0.2894, 0.9337, 0.652], ["N", 0.6116, 0.2535, 0.5409], ["O", 0.3466, 0.6839, 0.9485], ["O", 0.5101, 0.3958, 0.7524], ["Si", 0.3339, 0.2247, 0.6006], ["O", 0.8039, 0.2778, 0.6997], ["O", 0.2856, 0.7563, 0.8046], ["N", 0.8085, 0.7844, 0.5119], ["O", 0.0312, 0.481, 0.4991], ["O", 0.7615, 0.7744, 0.6203], ["O", 0.5377, 0.5615, 0.7006], ["O", 0.7056, 0.0, 0.9467], ["Y", 0.2694, 0.5882, 0.8358], ["Si", 0.2928, 0.8019, 0.6677], ["O", 0.1467, 0.0734, 0.6992], ["Y", 0.6573, 0.8098, 0.5624], ["Y", 0.9998, 0.5359, 0.9237], ["N", 0.5832, 0.5704, 0.9493], ["O", 0.0726, 0.0987, 0.8366], ["Y", 0.7308, 0.8185, 0.7508], ["O", 0.4139, 0.2332, 0.8159], ["Si", 0.7121, 0.0904, 0.8124], ["O", 0.919, 0.8884, 0.9722], ["O", 0.2961, 0.2215, 0.7359], ["O", 0.8878, 0.9312, 0.8836], ["N", 0.0907, 0.7066, 0.9546], ["O", 0.9143, 0.9869, 0.4811], ["O", 0.8621, 0.8437, 0.7012], ["Y", 0.9507, 0.6251, 0.5345], ["O", 0.8079, 0.2231, 0.9048], ["Y", 0.5161, 0.9951, 0.976], ["O", 0.4753, 0.8614, 0.86], ["N", 0.1646, 0.7382, 0.6763], ["O", 0.5761, 0.6404, 0.579], ["O", 0.5342, 0.251, 0.685], ["N", 0.4466, 0.0158, 0.735], ["Si", 0.4906, 0.6242, 0.5398], ["N", 0.8932, 0.4586, 0.8056], ["N", 0.556, 0.5313, 0.5031], ["N", 0.2557, 0.181, 0.8793], ["O", 0.9252, 0.2494, 0.9665], ["Si", 0.8889, 0.323, 0.9257], ["N", 0.3927, 0.7837, 0.705], ["O", 0.9072, 0.0962, 0.6813], ["O", 0.2511, 0.9765, 0.8019], ["O", 0.0671, 0.1067, 0.9155], ["O", 0.6623, 0.1639, 0.7743], ["Y", 0.8945, 0.0575, 0.9314], ["O", 0.0784, 0.0757, 0.594], ["Y", 0.534, 0.7061, 0.8235], ["O", 0.3429, 0.9688, 0.9573], ["O", 0.689, 0.3833, 0.6311], ["N", 0.3372, 0.3972, 0.4799], ["Si", 0.446, 0.513, 0.7348], ["O", 0.1405, 0.1191, 0.4752], ["O", 0.1419, 0.8343, 0.7526], ["Y", 0.2437, 0.6727, 0.7381], ["Y", 0.9056, 0.7129, 0.6525], ["Si", 0.4925, 0.8769, 0.7275], ["Si", 0.7729, 0.5226, 0.7889], ["Y", 0.1576, 0.1168, 0.7669], ["Y", 0.9812, 0.298, 0.8298], ["Y", 0.4396, 0.3597, 0.5387], ["O", 0.2583, 0.8128, 0.4952], ["Y", 0.8554, 0.4489, 0.6159], ["Y", 0.075, 0.1893, 0.6526], ["N", 0.3173, 0.4966, 0.714], ["N", 0.1418, 0.5515, 0.7841], ["Y", 0.4221, 0.4722, 0.9193], ["Y", 0.9842, 0.6277, 0.8113], ["O", 0.5726, 0.3782, 0.8847], ["N", 0.161, 0.8817, 0.5667], ["O", 0.4188, 0.9, 0.4584], ["N", 0.2839, 0.2453, 0.5519], ["O", 0.6313, 0.0079, 0.5469], ["O", 0.9931, 0.0177, 0.7592], ["Y", 0.3325, 0.0969, 0.6798], ["O", 0.1893, 0.9464, 0.8851], ["N", 0.5429, 0.8356, 0.7755], ["O", 0.5289, 0.8321, 0.9425], ["N", 0.6268, 0.0608, 0.8517], ["O", 0.3651, 0.9799, 0.5306], ["Y", 0.9401, 0.976, 0.8217], ["O", 0.5417, 0.1706, 0.957], ["O", 0.9741, 0.6249, 0.6005], ["O", 0.4294, 0.5773, 0.7797], ["O", 0.9567, 0.6496, 0.8762], ["Y", 0.0478, 0.8074, 0.8953], ["Si", 0.1528, 0.0789, 0.8777], ["Y", 0.7097, 0.4161, 0.5157], ["N", 0.2125, 0.6985, 0.8868], ["Y", 0.5768, 0.2272, 0.6187], ["O", 0.8263, 0.4944, 0.553], ["O", 0.3522, 0.7397, 0.6265], ["N", 0.8213, 0.4517, 0.9351], ["Si", 0.3908, 0.8641, 0.5055], ["O", 0.1475, 0.1751, 0.9884], ["O", 0.5639, 0.8758, 0.6163], ["O", 0.7468, 0.466, 0.7453]]}, "definitions": "The barrier for holes is the channel's valence edge less the insulator's, and that for electrons is the insulator's conduction edge less the channel's. By our own rule, the glass's valence edge passes over one filled level for every 20 anions, which in oxides usually puts it 0.2 to 0.7 eV under the highest, and with nitrogen can put it further. Its conduction edge passes over up to as many empty levels that are spread over fewer than ten atoms.", "run_times": ["r²SCAN and HSE06 on the channel's crystal in our DFT code (8 atoms): 279 s on 16 vCPUs (AMD EPYC).", "melt, quench and vibrations of the glass with PET-MAD, 6 runs (107 atoms): 1,615 to 1,729 s each on 4 vCPUs (Intel Xeon).", "r²SCAN relaxation of the glass in our DFT code, 6 runs (107 atoms): 178 to 528 s each on 16 vCPUs (AMD EPYC, Intel Xeon).", "levels of the glass in our DFT code, once with HSE06 and twice with dielectric-dependent PBE0, 6 runs (107 atoms): 208 to 391 s each on 16 vCPUs (AMD EPYC, Intel Xeon).", "melt and quench of the insulator on the channel with PET-MAD, 10 runs (245 atoms): 711 to 1,423 s each on 16 vCPUs (Intel Xeon).", "r²SCAN relaxation of the stack in our DFT code, 10 runs (245 atoms): 233 to 902 s each on 16 vCPUs (AMD EPYC, Intel Xeon)."]}